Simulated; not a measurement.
{"formula": "RbSc(SeO3)2", "space_group": "P6_3mc", "property": "dielectric response", "method": {"name": "r²SCAN perturbation theory, at 0 K", "program": "dft", "known_error": "In our tests against measurements, in r²SCAN, electronic permittivities under 5, in transition metals' compounds, were typically 10% off (4 crystals), and static ones under 20 were 4% off (85, mostly measured at room temperature)."}, "notes": ["The indices and the reflectance, at normal incidence, hold well below the gap and above the vibrations, and the polarisability is by Clausius and Mossotti's relation. A single permittivity is a mean over directions, and the single index and the reflectance follow from the mean electronic permittivity. The principal indices are listed lowest first, and the birefringence is their spread.", "Tensors have x along a and y in the plane of a and b, and a Born tensor is that of the atom at its site's listed position, with a row for each direction of the field. An element's sites are numbered in the structure's order.", "The listed frequencies are harmonic, at Γ and transverse, with each degenerate set given once. Stability away from Γ wasn't calculated.", "The static permittivity is for a cell that keeps its shape, so it leaves out any part from a piezoelectric strain.", "The remaining notes are on the crystal's structure and ground state.", "The gap in r²SCAN is typically 20 to 30% too narrow, by our tests."], "structure": {"cell": {"a": 5.622, "c": 12.263}, "sites": [["Rb", "2b", "1/3", "2/3", 0], ["Sc", "2b", "1/3", "2/3", 0.3092], ["Se", "2a", 0, 0, 0.3441], ["Se", "2b", "1/3", "2/3", 0.6527], ["O", "6c", 0.1559, 0.8441, 0.4084], ["O", "6c", 0.4904, 0.5096, 0.7119]], "relaxed_in": "r²SCAN", "starting_structure": "a measured one from the Crystallography Open Database"}, "values": {"static_permittivity": 9.7, "electronic_permittivity": 3.12, "ionic_permittivity": 6.58, "refractive_index": 1.77, "principal_refractive_indices": [1.613, 1.839, 1.839], "birefringence": 0.227, "reflectance_below_the_gap": 0.077, "electronic_polarisability_Å3_per_formula_unit": 16.6, "static_permittivity_tensor": [[11.8, 0, 0], [0, 11.8, 0], [0, 0, 5.47]], "electronic_permittivity_tensor": [[3.38, 0, 0], [0, 3.38, 0], [0, 0, 2.6]], "born_charges_e": [{"site": "Rb", "mean": 1.26, "tensor": [[1.22, 0, 0], [0, 1.22, 0], [0, 0, 1.33]]}, {"site": "Sc", "mean": 4.43, "tensor": [[5.14, 0, 0], [0, 5.14, 0], [0, 0, 3.01]]}, {"site": "Se1", "mean": 2.68, "tensor": [[3.48, 0, 0], [0, 3.48, 0], [0, 0, 1.06]]}, {"site": "Se2", "mean": 3.01, "tensor": [[3.55, 0, 0], [0, 3.55, 0], [0, 0, 1.92]]}, {"site": "O1", "mean": -1.82, "tensor": [[-2.7, 0.91, -0.32], [0.91, -1.65, 0.18], [0.11, -0.07, -1.11]]}, {"site": "O2", "mean": -1.97, "tensor": [[-2.91, 1.07, -1.37], [1.07, -1.67, 0.79], [-0.47, 0.27, -1.33]]}], "infrared_active_frequencies_cm-1": [65, 90, 94, 161, 170, 251, 284, 285, 347, 393, 417, 547, 682, 715, 810, 899], "permittivity_that_each_adds": [1.63, 0.55, 0.15, 0.04, 0.0, 0.2, 2.51, 0.13, 0.14, 0.11, 0.08, 0.1, 0.54, 0.36, 0.0, 0.03], "other_optical_frequencies_cm-1": [40, 53, 56, 57, 58, 89, 96, 166, 168, 184, 184, 252, 283, 295, 347, 415, 417, 580, 683, 714, 809, 920], "highest_polar_longitudinal_frequency_cm-1": 918}, "ground_state": {"method": "r²SCAN", "program": "dft", "energy_above_hull_meV_per_atom": 0, "magnetic_order": "none"}, "notes_on_the_results": {"notes": ["Of the 6.58 that the ions add to the mean permittivity, 2.51 comes from the vibration at 284 cm⁻¹ (kinetic energy 64% O and 33% Sc), 1.63 from that at 65 cm⁻¹ (76% O and 19% Se) and 0.55 from that at 90 cm⁻¹ (77% Rb and 13% Se). The polar vibrations' mean frequency, weighted by what each adds and taken over inverse squares, is 113 cm⁻¹.", "The lowest optical vibration's kinetic energy is 44% Se, 23% O, 19% Rb and 13% Sc, and the highest one's 91% O."]}, "run_times": {"this_property": ["r²SCAN DFPT Γ-point phonons, permittivity and Born charges with their ground state (20 atoms, 32 k-points, further k-points of its own for the field's response): 41 s on 16 vCPUs (AMD EPYC)."]}}